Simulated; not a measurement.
{"formula": "MnInSnCl5", "space_group": "C2/c", "property": "magnetic ground state among collinear orders", "method": {"name": "r²SCAN+U+rVV10 (U = 1.7 eV on Mn)", "program": "dft", "known_error": "On oxides and halides with a U in our tests, it told rightly whether a magnet has a net moment or is an antiferromagnet in 158 of 184, missed measured ordered moments by 0.3 μB on average, and gave an order to 10 of 11 that really have none. Its competing phases and elements may have used any of our builds. Put on one zero, their energies agreed within 0.13 meV per atom in nine of ten, but about one magnetic run in fifty ended in another state."}, "notes": ["The moments are spins alone, and a site's is that within a sphere whose radius is about 0.4 of its atom's shortest bond.", "The values with spin–orbit coupling rest on a further run, with no atom moved and the spins started along c. All the others leave it out.", "In our tests on five chlorides and bromides, the gap in r²SCAN with a U was up to 1.5 eV too narrow."], "caution": "Some of these results are doubtful; see the notes after them.", "values": {"magnetic_order": "antiferromagnetic", "kind_of_order_is_decided_in_this_method": true, "net_moment_μB_per_formula_unit": 0.0, "site_moments_μB": {"Mn": [4.34, -4.34]}, "with_spin_orbit": {"sizes_of_spin_moments_μB": {"Mn": 4.34}}, "without_it_on_the_same_k_points": {"sizes_of_spin_moments_μB": {"Mn": 4.34}}, "list_of_orders": [{"order": "the ground state's order (spins opposed in all of the Mn–Mn pairs at 5.41 Å and all at 6.53 Å)", "energy_meV_per_magnetic_atom": -1.3}, {"order": "spins opposed in half of the Mn–Mn pairs at 5.41 Å and none at 6.53 Å", "energy_meV_per_magnetic_atom": -1.2}, {"order": "spins opposed in none of the Mn–Mn pairs at 5.41 Å and all at 6.53 Å", "energy_meV_per_magnetic_atom": -1.1}, {"order": "spins opposed in all of the Mn–Mn pairs at 5.41 Å and half at 6.53 Å", "energy_meV_per_magnetic_atom": -0.9}, {"order": "parallel spins", "energy_meV_per_magnetic_atom": 0}]}, "structure": {"cell": {"a": 8.862, "b": 12.23, "c": 9.625, "beta": 112.7}, "sites": [["Mn", "4e", 0, 0.3196, 0.25], ["In", "4e", 0, 0.6528, 0.25], ["Sn", "4a", 0, 0, 0], ["Cl", "4e", 0, 0.8922, 0.25], ["Cl", "8f", 0.131, 0.2089, 0.1274], ["Cl", "8f", 0.178, 0.4252, 0.4558]], "relaxed_in": "r²SCAN+U+rVV10 (U = 1.7 eV on Mn)", "starting_structure": "a calculated one from the Alexandria database"}, "ground_state": {"method": "r²SCAN+U+rVV10", "program": "dft", "energy_above_hull_meV_per_atom": 107}, "notes_on_the_results": {"notes": ["By their coarse meshes of k-points, the list's energies can be several meV off.", "Spins are opposed in all of the Mn–Mn pairs at 5.41 Å and in all at 6.53 Å. The spins form alternating (001) layers, 4.4 Å apart.", "This is the lowest state found from nine collinear starts. The list's distances and energies, per Mn, are from rougher runs with fewer k-points, on the structure relaxed from parallel spins. With the full k-points, and relaxed only where that promised a gain, this state lies 1.3 meV per Mn below parallel spins. Relaxing this order promised next to no gain, so its structure is the one to which the parallel start relaxed. The list leaves out further states, from −0.8 up."]}}